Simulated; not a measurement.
{"formula": "Sr2Ga", "space_group": "C2/m", "property": "electric field gradients and quadrupole couplings", "method": {"name": "r²SCAN+rVV10", "program": "dft", "known_error": "These runs use the DFT code's usual PAW data, as the ground state did."}, "notes": ["The gradients are for atoms at rest. Vzz is the tensor's principal value of largest size. A coupling is the size of eQVzz/h, for the isotope's tabulated quadrupole moment Q (Stone, IAEA, INDC(NDS)-0833, 2021). A site's number counts its element's sites in the structure's order.", "The gradients are those of the magnetic state, whose order, uneven filling of the orbitals or slight distortion can give a site a gradient or an asymmetry that the structure's symmetry forbids. Where it makes a site's atoms differ, the largest is given. An NQR line leaves out the hyperfine field of that order, which would split it."], "caution": "Some of these results are doubtful; see the notes after them.", "structure": {"cell": {"a": 16.431, "b": 4.426, "c": 6.62, "beta": 101.14}, "sites": [["Sr", "4i", 0.0852, 0, 0.2895], ["Sr", "4i", 0.3408, 0, 0.1774], ["Ga", "4i", 0.2659, 0, 0.6181]], "relaxed_in": "r²SCAN+rVV10", "starting_structure": "a calculated one from the Alexandria database"}, "values": {"sites": {"Sr1": {"Vzz_1e21_V_per_m2": 5.1, "asymmetry": 0.54, "isotope": "87Sr", "quadrupole_coupling_size_MHz": 37.6, "highest_NQR_line_MHz": 6.12}, "Sr2": {"Vzz_1e21_V_per_m2": 4.11, "asymmetry": 0.29, "isotope": "87Sr", "quadrupole_coupling_size_MHz": 30.3, "highest_NQR_line_MHz": 5.02}, "Ga": {"Vzz_1e21_V_per_m2": 3.06, "asymmetry": 0.27, "Vzz_axis": "at 89° to its shortest bond (to Ga)", "isotope": "69Ga", "quadrupole_coupling_size_MHz": 12.6, "highest_NQR_line_MHz": 6.4}}}, "ground_state": {"method": "r²SCAN+rVV10", "program": "dft", "energy_above_hull_meV_per_atom": 8, "magnetic_order": "antiferromagnetic"}, "notes_on_the_results": {"notes": ["At Sr1 and Sr2, a coarser mesh of k-points may change the gradient by up to a quarter, or by 0.04 × 10²¹ V/m² where it is small.", "The remaining notes are on the crystal's structure and ground state.", "Only estimates put some other structures of this formula higher, so one may still be lower. They rest partly on a stored DFT result in the DFT code's r²SCAN, shifted by a fit to the scale of the DFT code's r²SCAN+rVV10, and partly on a structure that a learned potential relaxed, and DFT didn't.", "Only some starts reach its moments, and DFT often gives such a metal moments that the real one lacks, so this one's may not be real."]}, "run_times": {"this_property": ["r²SCAN+rVV10 single point with electric field gradients (12 atoms, 432 k-points, spin-polarised): 57 s on 16 vCPUs (Intel Xeon).", "r²SCAN+rVV10 single point with electric field gradients on a coarser k-mesh as a check (12 atoms, 192 k-points, spin-polarised): 29 s on 16 vCPUs (Intel Xeon).", "Together these used 23 vCPU-minutes."]}}